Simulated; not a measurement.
{"formula": "Y2AuGa8", "space_group": "P4/mmm", "property": "Bader charges", "method": {"name": "r²SCAN, with Bader's analysis of the density", "program": "our DFT code", "known_error": "In our tests on over 100 crystals, our DFT code's and VASP's mean charges of an element differed by 0.01 e in the median, and by about 0.3 e at most, in perchlorates, where our DFT code's match a calculation with all the electrons."}, "notes": ["Sites are numbered by element in the order of the structure's list, and are given only where an element's atoms differ by 0.05 e or more.", "A Bader charge is not an oxidation state: in a salt it's usually smaller, and in an alloy it also counts how the atoms share the space.", "Our own script averages the atoms' charges, and gives any maximum of the density on a bond between two like atoms of a non-metal or metalloid to those atoms.", "Electrons between the atoms, as in an electride, count as an atom's unless the density has a maximum there.", "The values leave out spin–orbit coupling."], "values": {"mean_charges_e": {"Y": 1.5, "Au": -1.17, "Ga": -0.23}, "charges_of_unlike_sites_e": {"Ga1": -0.53, "Ga2": -0.44, "Ga3": 0.02}, "mean_basin_volumes_Å3": {"Y": 15.3, "Au": 23.4, "Ga": 19.6}}, "structure": {"cell": {"a": 4.355, "c": 11.125}, "sites": [["Y", "2g", 0, 0, 0.3146], ["Au", "1a", 0, 0, 0], ["Ga", "2e", 0, 0.5, 0.5], ["Ga", "2h", 0.5, 0.5, 0.3061], ["Ga", "4i", 0, 0.5, 0.1322]], "relaxed_in": "r²SCAN", "starting_structure": "a calculated one from the Alexandria database"}, "ground_state": {"method": "r²SCAN", "program": "our DFT code", "energy_above_hull_meV_per_atom": 82, "magnetic_order": "none"}, "run_times": {"this_property": ["Our DFT code, r²SCAN single point with Bader charges (11 atoms, 384 k-points): 23 s on 4 vCPUs (AMD EPYC)."]}}